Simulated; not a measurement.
{"material": "amorphous SiO₂/largely crystalline HfO₂ with an oxide layer of Ge, at 10.9×10¹⁴ cations/cm²", "family": "thinner and thicker dipole layers between amorphous silica and largely crystalline hafnia", "design": {"dopant": "Ge", "codopant": null, "share": 50, "cations": 12}, "added_cations_1e14_per_cm2": {"Ge": 10.88}, "method": "Learned potentials made this structure. NEP89 quenched the two films, and PET-MAD relaxed them, and then, with every mass set to 25 u, melted the middle of the stack at 5000 K, held it at 3200 K for 4.5 ps, cooled it to 1400 K in 9 ps and then to 100 K, and relaxed it. r²SCAN at 500 eV (PAW, Γ point, dipole correction) then relaxed it for up to 12 steps, towards 0.12 eV/Å. Atoms tagged 0 stayed where the potentials put them, and those tagged 2 moved as one body. The undoped stacks' and crystalline oxides' values were calculated beforehand in the DFT code, with the same PAW files. A threshold shift is the vacuum step of a blank, which is the same stack with a layer of HfO₂, less this stack's. The blank's layer has as many cations as this one. What HSE06 adds to the blank is taken from a blank with eight. No cell was tested for whether bonds still join the silica to the hafnia.", "check_against_measurements": "At this dose the method failed its check. With La, Al and Y, mean shifts from the blank were 0.37 V off, where predicting no shift gives 0.29, though the three came out in the measured order. From the stack with no layer, which wasn't the check's zero, they were 0.20 V off. The measured values were interpolated or scaled from other doses, and the other elements and quantities are unchecked at this one. No measured shift was compared for Ge.", "limits": "There is no silicon channel, gate metal or fixed charge, and the layer was put at the interface by hand. The potentials have no explicit long-range electrostatics. PET-MAD's energies favour large dipoles more than r²SCAN's do, so it probably exaggerates differences between layers. The slab's free faces can set its gap. The melt's height is fixed by an assumed volume for each oxide, which the added thickness mostly repeats.", "note": "This is one small glass. Its step scatters from glass to glass by 0.6 to 1.2 V, depending on the layer, so only the mean of many is a prediction. A state's shares are as the DFT code divides it among the atoms, and another division would give other shares.", "zero_of_the_shifts": "The blank only adds HfO₂ to HfO₂, which should shift nothing, yet its vacuum step lies 0.41 ± 0.05 V from that of the stack with no layer, for an unknown cause. So the zero of these shifts is unsure by about that much, and those from the blank were mostly more negative than the measured ones. This layer's mean shift is negative from the blank and positive from the stack with no layer, so the calculation doesn't show which way it moves a threshold.", "threshold_shift_of_all_cells_V": {"mean": -0.323, "standard_error": 0.074, "cells": 127, "mean_from_the_stack_with_no_layer": 0.088}, "r2SCAN": {"vacuum_step_hafnia_less_silica_eV": -1.807, "slab_gap_eV": 3.773, "highest_filled_state_shares": {"O": 0.95, "Si": 0.0, "Hf": 0.05, "Ge": 0.0}, "lowest_empty_state_shares": {"O": 0.61, "Si": 0.01, "Hf": 0.12, "Ge": 0.26}, "threshold_shift_V": -0.984, "largest_force_left_eV_per_angstrom": 0.089, "dopants": {"Ge": {"effective_coordination_number": 4.08, "oxygen_bond_angstrom": 1.761, "share_of_its_oxygens_on_Si": 0.23, "share_of_its_oxygens_on_Hf": 0.54}}, "Si_O_Si_bridges": 43, "oxygens_on_one_Si": 10, "O_O_bonds": 0}, "structure_from_the_learned_potentials": {"cell_angstrom": [10.5, 10.5, 31.0], "elements": "O O O O O O Si O O O O Si O Si O O O O O O Si Si O O O Si O O Si Si O O Si O O O Si Si O O O Si O Si O Si O O O O O Si Si Si O O Si Si O Si O Si O Si O O O Si O O O Si O Hf Hf O O Hf O Hf Hf O O Hf O O Hf O O O O O Hf Hf Hf O O O O O O Hf O Hf O O O Hf O Hf O Hf Hf Hf O O Hf O O O O O O Hf O O O O O O O O Hf O O O Hf Hf O O Hf Hf O O O O O O O Ge O O O O Ge O O O Ge O O O O O Ge O Ge O O Ge O O Ge O Ge Ge Ge Ge Ge O", "tags": "011100101001001010101011100101000010110010110100011001110010010011011101122211221122222221111111222122221222111221111121211112221121122121222111111111111111111111111111111111111111", "positions_angstrom": [[5.513, 0.102, 5.799], [9.533, 1.032, 10.209], [8.071, 5.22, 11.629], [4.523, 7.886, 10.934], [1.048, 9.253, 6.563], [4.401, 6.578, 8.687], [4.33, 3.377, 9.927], [0.268, 1.223, 5.758], [6.421, 3.815, 13.09], [9.171, 1.807, 7.744], [7.974, 6.078, 5.63], [5.099, 4.648, 12.605], [6.774, 4.021, 6.608], [9.333, 6.546, 8.372], [8.311, 10.402, 12.159], [2.059, 8.61, 8.876], [8.51, 7.814, 11.966], [5.366, 3.629, 8.69], [9.376, 6.671, 9.942], [2.837, 3.448, 9.25], [5.357, 7.523, 9.585], [8.251, 4.642, 6.408], [3.999, 3.801, 13.45], [6.733, 6.862, 10.137], [8.033, 7.535, 14.795], [6.03, 10.327, 8.813], [4.247, 4.987, 6.645], [6.602, 10.469, 10.278], [10.263, 1.562, 8.897], [1.844, 9.042, 10.451], [8.074, 7.434, 7.817], [4.642, 2.486, 6.391], [9.298, 1.867, 6.124], [9.106, 3.44, 5.686], [0.217, 0.773, 12.68], [2.879, 0.58, 6.298], [6.738, 10.124, 11.856], [3.553, 10.052, 14.258], [4.71, 0.629, 8.272], [7.489, 8.835, 5.703], [5.448, 0.461, 12.374], [4.408, 0.924, 6.682], [0.305, 9.513, 10.808], [3.936, 0.73, 11.735], [7.22, 0.104, 7.76], [1.223, 6.302, 11.808], [5.75, 8.758, 8.576], [9.016, 5.047, 7.798], [2.831, 7.26, 6.742], [1.552, 2.917, 11.505], [2.995, 10.155, 10.873], [1.318, 0.357, 6.678], [1.547, 7.996, 7.469], [1.448, 3.739, 10.091], [10.465, 6.414, 12.862], [1.103, 5.277, 10.518], [7.268, 7.373, 6.384], [4.265, 6.544, 7.065], [6.371, 8.671, 12.469], [5.257, 3.793, 7.077], [1.049, 0.831, 8.215], [4.992, 7.824, 12.504], [5.643, 7.14, 6.423], [7.098, 10.354, 6.148], [4.747, 4.508, 11.022], [1.867, 7.684, 11.328], [0.276, 7.023, 7.752], [9.805, 0.096, 11.503], [4.048, 8.674, 13.516], [0.264, 3.084, 9.249], [8.124, 0.929, 5.486], [8.111, 6.651, 10.943], [10.235, 2.328, 21.197], [0.512, 1.77, 25.083], [0.513, 7.024, 25.082], [5.765, 2.923, 25.505], [7.835, 5.563, 17.032], [6.124, 5.711, 18.211], [9.266, 8.174, 25.506], [9.263, 9.609, 23.978], [0.6, 0.619, 21.431], [9.069, 7.338, 21.421], [2.257, 8.172, 25.508], [7.512, 7.026, 25.086], [7.512, 0.52, 23.497], [4.012, 0.52, 23.495], [2.262, 4.358, 23.985], [5.763, 8.174, 25.514], [9.263, 5.732, 25.455], [0.036, 5.017, 19.592], [9.254, 4.752, 21.815], [2.166, 6.8, 21.411], [3.964, 0.164, 21.252], [0.28, 6.192, 21.267], [9.122, 3.335, 20.014], [0.127, 7.814, 19.736], [7.516, 3.246, 23.69], [4.012, 5.771, 23.5], [0.516, 5.763, 23.502], [5.725, 4.561, 21.784], [0.514, 3.237, 23.692], [4.012, 7.022, 25.086], [5.76, 0.482, 25.452], [2.261, 9.607, 23.976], [5.895, 7.169, 21.539], [0.512, 8.487, 23.683], [2.265, 5.73, 25.456], [5.764, 4.363, 23.98], [2.498, 5.066, 15.433], [5.81, 8.522, 19.964], [3.222, 1.34, 17.875], [5.762, 9.611, 23.982], [9.266, 4.361, 23.984], [7.526, 6.022, 21.498], [4.722, 6.654, 19.494], [4.625, 2.052, 20.776], [3.124, 2.984, 19.556], [5.643, 9.706, 21.744], [2.26, 2.919, 25.513], [7.448, 2.557, 20.78], [4.013, 3.245, 23.696], [2.921, 4.308, 21.005], [2.234, 1.263, 20.268], [3.969, 6.026, 21.29], [2.775, 4.29, 17.949], [9.261, 0.48, 25.45], [4.013, 8.494, 23.697], [0.512, 0.513, 23.498], [4.271, 9.629, 19.588], [6.45, 7.724, 17.876], [7.511, 5.772, 23.502], [3.18, 0.747, 13.188], [0.442, 9.68, 15.702], [9.263, 2.922, 25.51], [5.761, 5.732, 25.454], [9.889, 8.147, 16.929], [7.513, 1.776, 25.079], [1.21, 0.854, 18.257], [7.512, 8.494, 23.695], [2.261, 0.477, 25.448], [4.011, 1.772, 25.081], [7.904, 8.275, 16.605], [2.227, 9.854, 21.914], [9.511, 9.86, 21.844], [4.309, 2.845, 15.914], [4.258, 1.98, 10.767], [1.462, 6.354, 17.727], [1.084, 3.228, 14.102], [10.44, 10.376, 19.582], [0.735, 7.842, 18.09], [2.192, 9.65, 14.983], [5.142, 3.877, 19.102], [7.505, 5.11, 19.723], [10.106, 8.99, 14.062], [8.11, 4.179, 12.997], [10.326, 4.294, 16.712], [5.059, 5.437, 16.604], [6.064, 1.275, 17.575], [0.921, 4.632, 18.026], [7.944, 2.73, 15.91], [7.804, 8.999, 19.565], [8.722, 2.138, 18.418], [8.748, 4.901, 14.447], [4.579, 0.069, 15.443], [0.347, 2.495, 12.712], [5.217, 6.262, 12.933], [3.729, 4.398, 16.442], [1.535, 9.308, 17.595], [2.371, 5.656, 12.73], [8.679, 4.34, 16.113], [0.324, 0.946, 16.518], [1.026, 2.88, 18.737], [9.267, 7.594, 13.508], [9.16, 2.894, 12.503], [4.546, 1.304, 16.693], [2.405, 4.355, 13.853], [7.783, 1.436, 17.124], [9.318, 8.969, 20.363], [5.924, 3.241, 20.574], [8.104, 10.273, 16.533]]}, "structure_after_r2SCAN": {"cell_angstrom": [10.5, 10.5, 31.0], "elements": "O O O O O O Si O O O O Si O Si O O O O O O Si Si O O O Si O O Si Si O O Si O O O Si Si O O O Si O Si O Si O O O O O Si Si Si O O Si Si O Si O Si O Si O O O Si O O O Si O Hf Hf O O Hf O Hf Hf O O Hf O O Hf O O O O O Hf Hf Hf O O O O O O Hf O Hf O O O Hf O Hf O Hf Hf Hf O O Hf O O O O O O Hf O O O O O O O O Hf O O O Hf Hf O O Hf Hf O O O O O O O Ge O O O O Ge O O O Ge O O O O O Ge O Ge O O Ge O O Ge O Ge Ge Ge Ge Ge O", "tags": "011100101001001010101011100101000010110010110100011001110010010011011101122211221122222221111111222122221222111221111121211112221121122121222111111111111111111111111111111111111111", "positions_angstrom": [[5.513, 0.102, 5.799], [9.569, 0.966, 10.199], [8.109, 5.195, 11.697], [4.561, 7.827, 10.92], [1.048, 9.253, 6.563], [4.401, 6.578, 8.687], [4.335, 3.329, 9.923], [0.268, 1.223, 5.758], [6.523, 3.738, 13.116], [9.171, 1.807, 7.744], [7.974, 6.078, 5.63], [5.202, 4.557, 12.601], [6.774, 4.021, 6.608], [9.333, 6.546, 8.372], [8.333, 10.349, 12.151], [2.059, 8.61, 8.876], [8.539, 7.748, 12.011], [5.366, 3.629, 8.69], [9.387, 6.625, 9.946], [2.837, 3.448, 9.25], [5.394, 7.499, 9.57], [8.251, 4.642, 6.408], [4.1, 3.698, 13.435], [6.764, 6.82, 10.138], [8.179, 7.221, 14.867], [6.03, 10.327, 8.813], [4.247, 4.987, 6.645], [6.621, 10.442, 10.274], [10.263, 1.562, 8.897], [1.862, 8.98, 10.468], [8.074, 7.434, 7.817], [4.642, 2.486, 6.391], [9.298, 1.867, 6.124], [9.106, 3.44, 5.686], [0.243, 0.694, 12.684], [2.879, 0.58, 6.298], [6.758, 10.08, 11.848], [3.568, 9.863, 14.228], [4.71, 0.629, 8.272], [7.489, 8.835, 5.703], [5.478, 0.425, 12.37], [4.408, 0.924, 6.682], [0.321, 9.428, 10.835], [3.955, 0.67, 11.745], [7.22, 0.104, 7.76], [1.301, 6.239, 11.878], [5.75, 8.758, 8.576], [9.016, 5.047, 7.798], [2.831, 7.26, 6.742], [1.631, 2.803, 11.492], [3.015, 10.094, 10.882], [1.318, 0.357, 6.678], [1.547, 7.996, 7.469], [1.468, 3.683, 10.12], [10.52, 6.328, 12.897], [1.154, 5.201, 10.615], [7.268, 7.373, 6.384], [4.265, 6.544, 7.065], [6.39, 8.629, 12.472], [5.257, 3.793, 7.077], [1.049, 0.831, 8.215], [5.042, 7.728, 12.474], [5.643, 7.14, 6.423], [7.098, 10.354, 6.148], [4.807, 4.427, 11.03], [1.914, 7.615, 11.343], [0.276, 7.023, 7.752], [9.83, 0.037, 11.499], [4.021, 8.501, 13.455], [0.252, 3.073, 9.29], [8.124, 0.929, 5.486], [8.136, 6.604, 10.962], [10.614, 1.748, 21.263], [0.898, 1.15, 25.138], [0.899, 6.405, 25.136], [6.151, 2.303, 25.56], [8.184, 5.216, 17.097], [6.449, 5.172, 18.272], [9.652, 7.555, 25.561], [9.65, 8.99, 24.032], [0.975, 0.037, 21.493], [9.406, 6.762, 21.424], [2.644, 7.553, 25.562], [7.898, 6.406, 25.141], [7.898, -0.099, 23.552], [4.398, -0.099, 23.55], [2.649, 3.739, 24.04], [6.149, 7.554, 25.569], [9.649, 5.112, 25.51], [0.392, 4.504, 19.655], [9.636, 4.185, 21.864], [2.538, 6.239, 21.487], [4.341, -0.393, 21.3], [0.646, 5.65, 21.323], [9.515, 2.778, 20.084], [0.505, 7.297, 19.766], [7.902, 2.627, 23.745], [4.399, 5.152, 23.554], [0.902, 5.144, 23.557], [6.097, 3.971, 21.837], [0.9, 2.618, 23.747], [4.398, 6.403, 25.141], [6.146, -0.137, 25.506], [2.648, 8.988, 24.031], [6.288, 6.597, 21.597], [0.899, 7.868, 23.738], [2.651, 5.11, 25.511], [6.15, 3.743, 24.035], [2.771, 4.789, 15.528], [6.16, 7.956, 20.012], [3.591, 0.872, 17.931], [6.148, 8.991, 24.037], [9.652, 3.741, 24.038], [7.889, 5.422, 21.553], [5.074, 6.083, 19.575], [4.997, 1.49, 20.804], [3.487, 2.456, 19.592], [6.003, 9.128, 21.794], [2.647, 2.3, 25.568], [7.835, 2.012, 20.867], [4.399, 2.626, 23.75], [3.305, 3.747, 21.08], [2.592, 0.725, 20.321], [4.335, 5.462, 21.379], [3.113, 3.786, 17.98], [9.648, -0.14, 25.505], [4.4, 7.874, 23.752], [0.898, -0.106, 23.553], [4.624, 9.067, 19.643], [6.691, 7.211, 17.952], [7.898, 5.153, 23.557], [3.224, 0.62, 13.215], [0.509, 9.366, 15.812], [9.649, 2.302, 25.565], [6.147, 5.112, 25.509], [10.175, 7.615, 16.966], [7.899, 1.157, 25.134], [1.579, 0.342, 18.341], [7.898, 7.875, 23.75], [2.647, -0.142, 25.503], [4.398, 1.153, 25.136], [8.175, 7.772, 16.74], [2.614, 9.286, 21.965], [9.899, 9.252, 21.898], [4.421, 2.395, 15.828], [4.254, 1.921, 10.757], [1.822, 5.864, 17.818], [1.182, 3.14, 14.092], [10.789, 9.851, 19.645], [1.058, 7.35, 18.089], [2.201, 9.499, 14.955], [5.498, 3.318, 19.139], [7.842, 4.537, 19.758], [10.116, 8.884, 14.127], [8.218, 4.08, 13.012], [10.631, 3.879, 16.778], [5.432, 4.848, 16.645], [6.382, 0.826, 17.418], [1.265, 4.141, 18.084], [8.29, 2.342, 15.946], [8.179, 8.436, 19.547], [8.994, 1.674, 18.469], [8.958, 4.59, 14.511], [4.69, -0.298, 15.385], [0.432, 2.407, 12.705], [5.317, 6.175, 12.909], [3.996, 3.966, 16.429], [1.795, 8.849, 17.575], [2.431, 5.628, 12.859], [8.996, 3.966, 16.152], [0.566, 0.59, 16.697], [1.373, 2.387, 18.811], [9.323, 7.488, 13.529], [9.278, 2.864, 12.375], [4.811, 0.903, 16.642], [2.523, 4.254, 13.892], [8.134, 1.0, 17.116], [9.68, 8.414, 20.387], [6.304, 2.674, 20.6], [8.542, 9.806, 16.628]]}, "run_times": ["melt and quench of 2 cells with the learned potential PET-MAD, 64 runs (180 atoms): 3,212 to 9,440 s each on 4 vCPUs (AMD EPYC, Intel Xeon).", "r²SCAN relaxation, 128 runs (180 atoms): 86 to 940 s each on 16 vCPUs (AMD EPYC, Intel Xeon).", "HSE06 single point, 4 runs (180 atoms): 495 to 1,134 s each on 16 vCPUs (AMD EPYC)."]}